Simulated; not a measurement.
{"formula": "CaNi4Ga", "space_group": "Cmmm", "property": "electric field gradients and quadrupole couplings", "method": {"name": "r²SCAN", "program": "our DFT code", "known_error": "In our tests on 74 crystals, 83 quadrupole couplings of various elements lay typically 10% from the measured ones, and within 25% four times in five, though small ones can be far off."}, "notes": ["The gradients are for atoms at rest. Vzz is the tensor's principal value of largest size. A coupling is the size of eQVzz/h, for the isotope's tabulated quadrupole moment Q (Stone, IAEA, INDC(NDS)-0833, 2021). A site's number counts its element's sites in the structure's order."], "caution": "Some of these results are doubtful; see the notes after them.", "values": {"sites": {"Ca": {"Vzz_1e21_V_per_m2": 3.07, "asymmetry": 0.5, "isotope": "43Ca", "quadrupole_coupling_size_MHz": 3.03, "highest_NQR_line_MHz": 0.631}, "Ni1": {"Vzz_1e21_V_per_m2": 0.81, "asymmetry": 0.68, "isotope": "61Ni", "quadrupole_coupling_size_MHz": 3.18, "highest_NQR_line_MHz": 1.71}, "Ni2": {"Vzz_1e21_V_per_m2": 0.31, "asymmetry": 0.95, "isotope": "61Ni", "quadrupole_coupling_size_MHz": 1.23, "highest_NQR_line_MHz": 0.7}, "Ga": {"Vzz_1e21_V_per_m2": 8.43, "asymmetry": 0.74, "Vzz_axis": "along a", "isotope": "69Ga", "quadrupole_coupling_size_MHz": 34.9, "highest_NQR_line_MHz": 19.0}}}, "structure": {"cell": {"a": 4.947, "b": 8.537, "c": 3.943}, "sites": [["Ca", "2a", 0, 0, 0], ["Ni", "4f", 0.25, 0.25, 0.5], ["Ni", "4i", 0, 0.3275, 0], ["Ga", "2c", 0.5, 0, 0.5]], "relaxed_in": "r²SCAN", "starting_structure": "a guess, made by putting other elements into another crystal's structure, and relaxing or resizing it with learned potentials"}, "ground_state": {"method": "r²SCAN", "program": "our DFT code", "energy_above_hull_meV_per_atom": 0, "magnetic_order": "none"}, "notes_on_the_results": {"notes": ["By Löwdin's projections, Ga's p orbital along the axis of Vzz holds 0.83 electrons, and the two across it 0.94 each on average. These counts move charge from anions to cations, so they compare only between sites with like neighbours, and to about 0.03 electron. In our tests an imbalance of under 0.2 electron followed the gradient poorly.", "The gradient at Ni1 and Ni2 is less sure than the known error says. In our repeats of gradients over 0.3 × 10²¹ V/m² that passed our other checks, our DFT code's and VASP's sizes differed by over a quarter at 17 of 48 sites of Ni and 12 of 44 of Ir, against 4% of all others.", "At Ca, Ni1 and Ni2, a coarser mesh of k-points may change the gradient by up to a quarter, or by 0.04 × 10²¹ V/m² where it is small.", "Where the asymmetry is near 1, Vzz's sign and axis say little."]}, "run_times": {"this_property": ["Our DFT code, r²SCAN single point with electric field gradients (6 atoms, 4,800 k-points): 24 s on 16 vCPUs (AMD EPYC).", "Our DFT code, r²SCAN single point with electric field gradients (6 atoms, 2,160 k-points): 42 s on 4 vCPUs (AMD EPYC).", "Our DFT code, r²SCAN single point (6 atoms, 1,100 k-points): 27 s on 4 vCPUs (AMD EPYC).", "Together these used 11 vCPU-minutes."]}}